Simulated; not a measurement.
{"formula": "Cs3Mo2Cl9", "space_group": "P6_3/mmc", "property": "electronic permittivity and Born charges", "method": {"name": "HSE06 perturbation theory, with the ions held, on the structure from r²SCAN+U+rVV10 (U = 2.7 eV on Mo), in its magnetic order and averaged over that order's domains", "program": "dft", "known_error": "In our tests of HSE06 on 15 magnetic insulators, beside four in which it gave no value or didn't finish, the electronic permittivity was typically 6% from the measured one, and no crystal's mean error was much over 10%, except in two compounds of Eu, whose values were 20 and 51% too high, but no tested crystal had a moment on a 4d or 5d metal."}, "notes": ["The indices and the reflectance, at normal incidence, hold well below the gap and above the vibrations, and the polarisability is by Clausius and Mossotti's relation. A single permittivity is a mean over directions, and the single index and the reflectance follow from the mean electronic permittivity. The principal indices are listed lowest first, and the birefringence is their spread.", "Tensors have x along a and y in the plane of a and b, and a Born tensor is that of the atom at its site's listed position, with a row for each direction of the field. An element's sites are numbered in the structure's order.", "The structure's stability wasn't tested in HSE06.", "The remaining notes are on the crystal's structure and ground state.", "r²SCAN+U+rVV10 can choose the wrong magnetic order, or give one to a crystal that really has none."], "caution": "Some of these results are doubtful; see the notes after them.", "values": {"electronic_permittivity": 3.05, "refractive_index": 1.75, "principal_refractive_indices": [1.717, 1.717, 1.8], "birefringence": 0.083, "reflectance_below_the_gap": 0.074, "electronic_polarisability_Å3_per_formula_unit": 39.6, "electronic_permittivity_tensor": [[2.95, 0, 0], [0, 2.95, 0], [0, 0, 3.24]], "born_charges_e": [{"site": "Cs1", "mean": 1.3, "tensor": [[1.42, 0, 0], [0, 1.42, 0], [0, 0, 1.06]]}, {"site": "Cs2", "mean": 1.39, "tensor": [[1.35, 0, 0], [0, 1.35, 0], [0, 0, 1.48]]}, {"site": "Mo", "mean": 2.4, "tensor": [[2.18, 0, 0], [0, 2.18, 0], [0, 0, 2.84]]}, {"site": "Cl1", "mean": -0.95, "tensor": [[-0.48, 0, 0], [0, -1.29, 0], [0, 0, -1.08]]}, {"site": "Cl2", "mean": -1.0, "tensor": [[-0.67, 0, 0], [0, -1.26, -0.38], [0, -0.49, -1.08]]}]}, "structure": {"cell": {"a": 7.224, "c": 18.09}, "sites": [["Cs", "2b", 0, 0, 0.25], ["Cs", "4f", "1/3", "2/3", 0.0744], ["Mo", "4f", "1/3", "2/3", 0.662], ["Cl", "6h", 0.5073, 0.0146, 0.25], ["Cl", "12k", 0.1724, 0.3448, 0.5891]], "relaxed_in": "r²SCAN+U+rVV10 (U = 2.7 eV on Mo)", "starting_structure": "a measured one from the Crystallography Open Database"}, "ground_state": {"method": "r²SCAN+U+rVV10", "program": "dft", "energy_above_hull_meV_per_atom": 0, "magnetic_order": "antiferromagnetic"}, "notes_on_the_results": {"notes": ["Those differ slightly, which adds to the error of any difference between the runs, and can by itself fail a check.", "The field's k-mesh was a little too coarse. So HSE06's response is corrected by half of the change that PBEsol+U shows from that mesh to a converged one, since HSE06's electronic permittivity changed by about that share in our tests. Uncorrected, the mean electronic permittivity is 3.03.", "The remaining notes are on the crystal's structure and ground state.", "A U works against bonds between atoms of Mo or W, and favours moments in their place. In this crystal, atoms of Mo or W have moments, and their polyhedra share edges or faces. Not all such neighbours really bond. But if these do, their moments, their couplings and the gap may be false, and a form with shorter bonds may be more stable.", "The gap in r²SCAN+U+rVV10 may be too narrow, but a U on Mo or W can also open a gap in a crystal that is really a metal."]}, "run_times": {"this_property": ["HSE06 single point (56 atoms, 2 k-points, spin-polarised): 43 s on 16 vCPUs (AMD EPYC).", "HSE06 DFPT permittivity and Born charges with their ground state (56 atoms, 2 k-points, spin-polarised): 2.5 h on 32 vCPUs (AMD EPYC).", "PBEsol+U single point, 2 runs (56 atoms, spin-polarised): 18 s (8 k-points) and 33 s (30 k-points) on 16 vCPUs (AMD EPYC).", "PBEsol+U single point with band energies, 2 runs (56 atoms, 30 k-points, spin-polarised): 62 s (bands at 18 k-points) and 82 s (bands at 29 k-points) on 16 vCPUs (AMD EPYC).", "PBEsol+U DFPT permittivity and Born charges with their ground state (56 atoms, 2 k-points, spin-polarised): 6.8 min on 16 vCPUs (AMD EPYC).", "PBEsol+U DFPT permittivity and Born charges with their ground state (56 atoms, 8 k-points, further k-points of its own for the field's response, spin-polarised): 2.1 min on 16 vCPUs (AMD EPYC).", "Together these used 84 vCPU-hours."]}}